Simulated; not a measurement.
{"formula": "MgZn2Te3", "space_group": "Cc", "property": "surface energy and band edges", "of": {"face": "(3 3 -1)", "terminations": ["MgZn2Te3, with MgZn2Te3 at 2.19 Å beneath it as cut", "MgZn2Te3, with MgZn2Te3 at 2.19 Å beneath it as cut"]}, "method": {"name": "r²SCAN+rVV10 on a slab, with HSE06 for the band edges that are marked so", "program": "dft", "known_error": "In our tests on ten faces, ionisation energies were on average 0.4 eV off in HSE06 and 0.8 in r²SCAN, and up to 1.1 and 1.7 too low (MgO), and seven faces' affinities 0.3 and 0.4 eV off on average, and up to 0.9 and 1.2; the surface energy is untested."}, "notes": ["The cut breaks 4.9 Zn–Te (2.63 to 2.65 Å) and 2.5 Mg–Te (2.77 to 2.78 Å) bonds per nm², for the two new faces together.", "The slab's two sides end in the same planes, but their atoms may lie differently, so its energy and stress are their means, and any pair of numbers has one for each.", "The slab is bare and stoichiometric. A learned potential (PET-OMat) chose its cut and starting positions, from which r²SCAN+rVV10 relaxed it, with its middle held. A reconstruction may have been missed.", "The remaining notes are on the crystal's structure and ground state.", "The gap in r²SCAN+rVV10 is typically 20 to 30% too narrow, by our tests.", "With spin–orbit coupling a gap in r²SCAN+rVV10 is usually too narrow, so it needn't be nearer the real one than the gap without."], "structure": {"cell": {"a": 7.594, "b": 13.187, "c": 7.57, "beta": 109.24}, "sites": [["Mg", "4a", 0, 0.0854, 0], ["Zn", "4a", 0.0005, 0.2537, 0.4993], ["Zn", "4a", 0.0011, 0.417, -0.0005], ["Te", "4a", 0.3681, 0.4094, 0.1139], ["Te", "4a", 0.3702, 0.2424, 0.6284], ["Te", "4a", 0.3875, 0.082, 0.1295]], "relaxed_in": "r²SCAN+rVV10", "starting_structure": "a calculated one from the Alexandria database", "slab": {"atoms": 96, "thickness_A": 17.5, "surface_cell": {"a": 7.61, "b": 21.44, "gamma": 90.1}}}, "values": {"mean_surface_energy_J_per_m2": 0.44, "ionisation_energy_eV": [5.63, 5.61], "electron_affinity_eV": [3.45, 3.44], "ionisation_energy_hse06_eV": [5.88, 5.86], "electron_affinity_hse06_eV": [3.29, 3.27], "mean_tensile_surface_stress_averaged_over_directions_N_per_m": 0.2, "outer_atoms_move_out_from_slab_middle_A": [{"Te": 0.19, "Zn": -0.58, "Mg": -0.5}, {"Te": 0.19, "Zn": -0.58, "Mg": -0.49}]}, "ground_state": {"method": "r²SCAN+rVV10", "program": "dft", "energy_above_hull_meV_per_atom": 15, "magnetic_order": "none"}, "notes_on_the_results": {"notes": ["The values leave out spin–orbit coupling, which takes the crystal's gap from 2.17 to 1.92 eV, and can move both band edges."]}, "run_times": {"this_property": ["The learned potential PET-OMat, first guess at the structure, which DFT may not use (12 atoms): 9 s on 4 vCPUs (AMD EPYC).", "The learned potential PET-OMat, screening and relaxations of candidate slabs, 3 runs (at most 128 atoms): from 49 s (1 face) to 5.6 min (15 faces) on 16 vCPUs, summing to 7.6 min.", "r²SCAN+rVV10 single point, 9 runs: from 13 s (12 atoms, 33 k-points) to 5.5 min (36 atoms, 9 k-points, cell with vacuum) on 4 vCPUs, summing to 12 min.", "r²SCAN+rVV10 single point, 9 runs (cell with vacuum): from 16 s (60 atoms, 1 k-point) to 92 s (96 atoms, 4 k-points) on 16 vCPUs (AMD EPYC), summing to 7.9 min.", "r²SCAN+rVV10 relaxation in a fixed cell (24 atoms, 9 k-points, cell with vacuum, 4 steps): 4 s on one H100 GPU.", "r²SCAN+rVV10 relaxation in a fixed cell, 6 runs (cell with vacuum, 5 steps): from 43 s (36 atoms, 9 k-points) to 2.0 min (96 atoms, 3 k-points) on 16 vCPUs (AMD EPYC), summing to 7.0 min.", "r²SCAN+rVV10 relaxation in a fixed cell (24 atoms, 9 k-points, cell with vacuum, 4 steps): 74 s on 4 vCPUs (Intel Xeon Platinum 8488C).", "r²SCAN+rVV10 single point with band energies, 4 runs (cell with vacuum): from 63 s (36 atoms, 9 k-points, bands at 20 k-points) to 4.3 min (96 atoms, 4 k-points, bands at 12 k-points) on 16 vCPUs (AMD EPYC), summing to 11 min.", "r²SCAN+rVV10 single point with band energies (12 atoms, 3×3×3 k-mesh, bands at 1 k-point): 16 s on 4 vCPUs (Intel Xeon 6975P-C).", "HSE06 single point with band energies (12 atoms, 3×3×3 k-mesh, bands at 3 k-points): 28 s on 16 vCPUs (AMD EPYC).", "HSE06 single point, 4 runs (cell with vacuum): from 4.0 min (24 atoms, 4 k-points) to 58 min (60 atoms, 2 k-points) on 16 vCPUs (AMD EPYC), summing to 76 min.", "Together these used 30 vCPU-hours and 4 s of an H100.", "These runs were for 4 cuts of its faces together."]}}